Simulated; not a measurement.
{"formula": "CuSbS3", "space_group": "R-3", "property": "point defect", "of": {"defect": "N on S's site"}, "method": {"name": "r²SCAN+rVV10 supercell at one k-point, searched from several starting structures in PBEsol, corrected for its size, and set against HSE06's band edges", "program": "VASP 6.6.1, with our DFT code for the band edges and the permittivity, and pydefect 0.10.1 for the correction", "known_error": "Twenty-four acceptors' levels were 0.26 eV from measured ones on average, and mostly too deep; formation energies were 0.5 eV off for Schottky and Frenkel pairs, nearly all in halides, and a like calculation of neutral oxygen vacancies was 0.8 eV off."}, "notes": ["Charges from +1 to −1 were calculated, in a supercell of 60 atoms whose images lie 11.3 Å apart. There, at one mean-value k-point, away from Γ, VASP relaxed eleven defect structures with PBEsol, and then, with r²SCAN+rVV10, the best at each charge that the defect held. A relaxation stops, often at its first step in the second functional, once it is predicted to gain under 4 meV more in the first or 8 meV in the second, and that gain is counted. One that runs out of steps may have up to 50 meV left. The size correction (after Kumagai and Oba) uses a static permittivity of 7.3 to 18.4 by axis, from our DFT code's perturbation theory with r²SCAN. That functional gives this crystal a direct gap of only 0.34 eV, so the permittivity is a rough one, from a coarse k-mesh that avoids the points of high symmetry.", "N₂ is taken as no richer than at 1000 K and 1 bar, and all else is at 0 K.", "Only the nearest neighbours are listed, so longer bonds may be left out.", "The remaining notes are on the crystal's structure and ground state.", "r²SCAN+rVV10 puts Cu's and Ag's filled d levels too high, so such a compound's gap is typically 0.6 to 1.1 eV too narrow, and can close."], "caution": "Some of these results are doubtful; see the notes after them.", "structure": {"cell": {"a": 6.282, "c": 18.16}, "sites": [["Cu", "6c", 0, 0, 0.0752], ["Sb", "6c", 0, 0, 0.3345], ["S", "18f", 0.0033, 0.3522, 0.9168]], "relaxed_in": "r²SCAN+rVV10", "starting_structure": "a calculated one from the Alexandria database"}, "values": {"host_band_gap_eV": 0.87, "stable_charges": [0, -1], "transition_levels": [{"charges": "0/-1", "above_valence_band_eV": 0.06, "below_conduction_band_eV": 0.81, "kind": "shallow acceptor"}], "formation_energy_with_fermi_level_at_valence_band_top_eV": {"+1": 4.04, "0": 4.03, "-1": 4.09}, "formation_energy_with_fermi_level_in_mid_gap_eV": 3.65, "growth_for_these_energies": {"favours_the_defect": "most", "chemical_potentials_from_elements_at_0_K_eV": {"N": -1.03, "S": -0.03}, "in_equilibrium_with": ["the phases into which the crystal would decompose, in its place", "N₂ gas at 1000 K and 1 bar", "solid CuS₂ from the Materials Project", "solid Sb₂S₃ from the Materials Project", "solid Cu₉Sb₄S₁₂ (structure by analogy)"]}}, "ground_state": {"method": "r²SCAN+rVV10", "program": "our DFT code", "energy_above_hull_meV_per_atom": 38, "magnetic_order": "none"}, "notes_on_the_results": {"notes": ["Aligned by the mean electrostatic potential, HSE06's valence-band top lies 0.46 eV below r²SCAN+rVV10's, and its conduction-band bottom 0.11 eV above r²SCAN+rVV10's, whose gap is 0.30 eV with the supercell's settings. These values leave out spin–orbit coupling, which narrows the ground state's gap by 0.02 eV. Unless it is said below, a deep level stays put while those edges move, so its depth changes by that edge's shift.", "The level (0/−1) is shallow: no deeper state of its hole was found by a search that began in PBEsol, and a hydrogen-like model with a calculated band mass of 0.8 free-electron masses binds it by roughly 0.06 eV. No positive state was found to be stable in the gap (though +1 misses by only 0.01 eV).", "At a charge of −1, it has 1 Cu at 1.91 Å and 2 Sb at 2.07 Å, where S had 1 Cu at 2.21 Å and 2 Sb at 2.54 Å, and lies 0.5 Å off the site.", "At a charge of +1 it or the atoms near it can rearrange, but the best such structure that was found misses being stable by 0.01 eV where it comes nearest: it has 1 S at 1.66 Å, 1 Cu at 1.98 Å and 1 Sb at 2.12 Å, where S had 1 Cu at 2.21 Å and 2 Sb at 2.54 Å (of which 1 Sb is now 3.94 Å away), and lies 1.4 Å off the site.", "These energies put the crystal 38 meV per atom above its competing phases of other formulas, so it is taken as level with them, which narrows the chemical potentials' range or fixes them."]}, "run_times": {"this_property": ["Our DFT code, r²SCAN single point, 2 runs (10 atoms): 8 s (4×4×4 k-mesh) and 12 s (200 k-points) on 4 vCPUs (AMD EPYC).", "Our DFT code, r²SCAN single point with band energies (10 atoms, 100 k-points, bands at 112 k-points): 9 s on 16 vCPUs (AMD EPYC).", "Our DFT code, r²SCAN single point with band energies (10 atoms, 100 k-points, bands at 13 k-points): 15 s on 4 vCPUs (AMD EPYC).", "Our DFT code, HSE06 single point with band energies (10 atoms, 81 k-points, bands at 2 k-points): 77 s on 16 vCPUs (AMD EPYC).", "Our DFT code, HSE06 single point (10 atoms, 81 k-points): 57 s on 16 vCPUs (AMD EPYC).", "Our DFT code, r²SCAN single point with band energies (10 atoms, 98 k-points, bands at 4 k-points): 6 s on 4 vCPUs (AMD EPYC).", "Our DFT code, r²SCAN DFPT permittivity and Born charges with their ground state (10 atoms, 50 k-points): 2.4 min on 16 vCPUs (AMD EPYC).", "Our DFT code, r²SCAN DFPT Γ-point phonons with their ground state (10 atoms, 50 k-points): 8.3 min on 16 vCPUs (AMD EPYC).", "pydefect, finite-size charge corrections, 10 runs: 2 to 3 s each on 4 vCPUs (AMD EPYC), summing to 22 s.", "Its runs, timed or not, include those on the perfect crystal, and any on an element, but not those behind its hull of competing phases."]}}